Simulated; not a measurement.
{"formula": "Ac3Cu2RhO9", "space_group": "C2/m", "property": "band gap", "method": {"name": "HSE06, without phonons or spin–orbit coupling", "program": "dft", "known_error": "In our tests on 44 magnetic insulators of 3d metals, HSE06 missed the measured gap, mostly an edge of absorption, by 0.7 eV on average, and was usually too wide."}, "notes": ["Whether the gap is direct is judged in the zone of the magnetic cell, which is twice as large as the crystal's primitive cell and folds its bands.", "Spin–orbit coupling, which is left out, may change this gap.", "An atomic sphere holds only a third to three quarters of a 4d or 5d ion's spin.", "The remaining notes are on the crystal's structure and ground state.", "r²SCAN binds monovalent Cu in oxides too weakly against divalent Cu and the metal, by about 0.1 eV for each Cu atom in our test against measurement. So it makes Cu₂O unstable against CuO and Cu, though the real one is stable.", "The magnetic orders were compared without spin–orbit coupling, which is strong on Rh, and can change which is lowest.", "r²SCAN can choose the wrong magnetic order, or give one to a crystal that really has none."], "caution": "Some of these results are doubtful; see the notes after them.", "structure": {"cell": {"a": 9.769, "b": 5.536, "c": 6.93, "beta": 91.7}, "sites": [["Cu", "4i", 0.3349, 0, 0.6622], ["Rh", "2a", 0, 0, 0], ["Ac", "2c", 0, 0, 0.5], ["Ac", "4i", 0.3322, 0, 0.1768], ["O", "2d", 0, 0.5, 0.5], ["O", "4f", 0.25, 0.25, 0.5], ["O", "4i", 0.1777, 0, 0.854], ["O", "8j", 0.0667, 0.2496, 0.1807]], "relaxed_in": "r²SCAN", "starting_structure": "a calculated one from the Alexandria database"}, "values": {"band_gap_eV": 1.1, "gap_type": "indirect", "least_direct_gap_eV": 1.15, "band_gap_with_spin_orbit_eV": null, "sizes_of_the_largest_moments_within_atomic_spheres_μB": {"Cu": 0.87, "Rh": 0.62, "O": 0.31}}, "ground_state": {"method": "r²SCAN", "program": "dft", "energy_above_hull_meV_per_atom": 22, "band_gap_eV": 0.07, "band_gap_with_spin_orbit_eV": 0.07, "magnetic_order": "antiferromagnetic"}, "notes_on_the_results": {"notes": ["HSE06 can hold up moments and open a false gap in a compound of a 4d or 5d metal that is really a metal, as many ruthenates and molybdates are.", "HSE06 with spin–orbit coupling isn't set up here for magnets. The change that the coupling makes in r²SCAN would leave a gap of 1.10 eV, but what it does to this partly filled shell there needn't hold in HSE06.", "The remaining notes are on the crystal's structure and ground state.", "The crystal's relaxation began in space group P-3m1 with 15 atoms in the primitive cell, and didn't keep that symmetry.", "Against the structure on which the magnetic orders were first compared, the lowest one's relaxation strains the crystal by up to 2.2% and shifts atoms by up to 0.20 Å.", "The ground state's band edges weren't searched for again with spin–orbit coupling, so its gap with that may be too wide."]}, "run_times": {"this_property": ["HSE06 single point with band energies, 4 runs (30 atoms, 12 k-points, spin-polarised): from 73 s (bands at 7 k-points) to 1.8 min (bands at 12 k-points) on 32 vCPUs (Intel Xeon), summing to 6.1 min."]}}